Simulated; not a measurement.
{"formula": "LuBi2O4I", "space_group": "P4/mmm", "property": "spin–orbit splittings at the band edges", "method": {"name": "r²SCAN with spin–orbit coupling", "program": "dft", "known_error": "In our tests on 11 semiconductors with no atom heavier than tellurium, r²SCAN's split-off energies were typically 5% under the measured ones (in Carrier and Wei, arXiv:cond-mat/0403409), while its gaps are usually too narrow, and its spin splittings have had only one test against measurement (Sakano et al., arXiv:1205.3005)."}, "notes": ["The bands, and so the gap, were made self-consistent with spin–orbit coupling, with no atom moved.", "The crystal has an inversion, which with time reversal keeps every level twofold, so no band's spins are split.", "r²SCAN puts lutetium's filled 4f level too high, so it may form the valence top here or mix into it, where a real crystal's doesn't.", "The remaining notes are on the crystal's structure and ground state.", "The gap in r²SCAN is typically 20 to 30% too narrow, by our tests.", "With spin–orbit coupling a gap in r²SCAN is usually too narrow, so it needn't be nearer the real one than the gap without."], "values": {"r²SCAN_gap_without_the_coupling_eV": 1.81, "r²SCAN_gap_with_the_coupling_eV": 1.38, "valence_top_at": "X", "conduction_bottom_at": "Γ", "valence_spin_splitting_meV": 0, "valence_spin_splitting_coefficient_α_eV_Å": 0, "conduction_spin_splitting_meV": 0, "conduction_spin_splitting_coefficient_α_eV_Å": 0}, "structure": {"cell": {"a": 3.879, "c": 9.668}, "sites": [["Lu", "1a", 0, 0, 0], ["Bi", "2h", 0.5, 0.5, 0.2528], ["O", "4i", 0, 0.5, 0.1384], ["I", "1b", 0, 0, 0.5]], "relaxed_in": "r²SCAN", "starting_structure": "a measured one from the Crystallography Open Database"}, "ground_state": {"method": "r²SCAN", "program": "dft", "energy_above_hull_meV_per_atom": 0, "magnetic_order": "none"}, "notes_on_the_results": {"notes": ["Without the coupling, neither edge is a threefold level that lies clear of the other bands, so no split-off energy is given."]}, "run_times": {"this_property": ["r²SCAN+SOC single point with band energies (8 atoms, 72 k-points, with a search for the band edges over many further k-points): 10 s on 16 vCPUs (AMD EPYC)."]}}